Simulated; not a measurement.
{"film": "amorphous Zr₂Al₂O₇", "guest": "Be", "charge": "+2", "method": "Plane-wave PAW DFT in our DFT code, at Γ, in fixed periodic cells with one added atom of the guest. Many starts were proposed by a learned potential, and r²SCAN found every structure here, with a cutoff of 330 eV, coarse grids and a held total spin. Energies are single points at those structures, with a free spin and the program's search for lower electronic states, in r²SCAN, r²SCAN+rVV10 and PBEsol at 570 eV, and in HSE06 and DD-PBE0 at 510 eV. (The cutoffs are smooth, and the program's warnings quote their upper ends, 10% higher.) Another method may prefer another site, spin or path than r²SCAN's. DD-PBE0 is PBE0 with 1/ε∞ of exact exchange, here 0.26. A full shell with a wide gap was tested for a magnetic state only in r²SCAN. There is no spin–orbit coupling, and no thermal or zero-point term. A cell's highest filled and lowest empty Kohn–Sham levels are given where they lie at the guest, shifted for its images, which can put them outside the gap.", "cells": "The film is modelled by 6 periodic cells, with no surface, which were chosen from 8 for a low energy and a wide gap. First the learned potential PET-MAD-S 1.6 quenched them from the melt at a median rate of about 60 K/ps, with springs to keep hot anions from pairing. r²SCAN, in an earlier build of our DFT code, then aged each by keeping whichever of over 100 local disturbances lowered it, and r²SCAN+rVV10 relaxed it to zero stress. This record uses 2 of them.", "check_against_measurements": "This film and charge haven't been checked. In the method's main check, which it missed, singly charged ions' barriers in SiO₂ and As₂Se₃ were about a quarter too low. Six looser comparisons were from 56% too low to 31% too high, and four disputed or doubtful measurements were missed by factors of 2 to 9.", "known_errors": "Cells' barriers scatter by a median 21% of their mean. A missed chain leaves a barrier too high, and a missed site too low. Searched twice as hard from another seed, 11 barriers under 2.8 eV moved by a mean of 7% (37% at worst). Higher ones are usually too high: 11 moved by a mean of 12% (39% at worst), mostly downwards. The RPA, at r²SCAN's structures, differed from 113 full shells' barriers by a mean of 4%, and VASP's r²SCAN from 14 barriers by 1%. In cells four times as large, 9 barriers at charge +1 moved by a mean of 1.4%, and 3 other saddles weren't found again. Real films have rarer and deeper traps, and other defects, than a few small cells do.", "film_alone": {"atoms_in_a_cell": {"Al": 20, "O": 70, "Zr": 20}, "density_g_per_cm3": 4.74, "r²SCAN_permittivity_at_Γ_as_a_median_of_three_cells": {"static": 15.85, "optical": 3.91}, "gap_at_Γ_eV": {"r²SCAN": 4.27, "r²SCAN+rVV10": 4.26, "PBEsol": 3.74, "HSE06": 5.4, "DD-PBE0": 6.26}}, "definitions": "A cell's barrier is the highest top on the lowest chain of hops found that takes the guest from its lowest site to a site at least 10 Å away, and counts from the lowest site. The search, in r²SCAN, pulled the guest from the low sites in many directions, ran elastic bands between some of them, converged the saddles that mattered, and relaxed to both sides of each. The other methods were run only at the first site and r²SCAN's one or two highest tops, so they can miss their own highest. It's that atom's own barrier, with no field and no other defect. The charge is the whole cell's, and the barrier has no correction for its images. The film's strain energy is that of its atoms as they stand, with the guest taken away, over the untouched film. Its lasting change compares the last site with the first, each emptied and relaxed. Two of the film's atoms count as bonded up to 0.33 Å over their covalent radii's sum, unless both are Si, Ge, B or P and they share two or more N, O or C neighbours. A bond is listed as broken or made only if their distance also changes by over 0.5 Å, and a metal's contacts with metals, Si or Ge aren't listed.", "this_charge's_mean_energy_over_the_stablest_at_mid-gap_eV": {"r²SCAN": 0.0, "HSE06": 0.0}, "mean_barrier_eV": {"r²SCAN": 2.07, "r²SCAN+rVV10": 2.05, "PBEsol": 1.86, "HSE06": 2.1, "DD-PBE0": 2.11}, "methods_spread_percent_of_r²SCAN's": 12, "methods_agree_on_the_cells'_order": true, "rates": {"about": "log₁₀ of the rate a second of such a move, from each method's mean barrier, with an assumed prefactor of 10¹³ a second, no field, and the film and the charge unchanged. An error of 0.2 eV is 1.5 powers of ten at 400 °C.", "100 °C": {"r²SCAN": -15.0, "r²SCAN+rVV10": -14.7, "PBEsol": -12.1, "HSE06": -15.4, "DD-PBE0": -15.5, "r²SCAN's_slowest_and_fastest_cells": [-19.1, -10.7]}, "400 °C": {"r²SCAN": -2.5, "r²SCAN+rVV10": -2.3, "PBEsol": -0.9, "HSE06": -2.7, "DD-PBE0": -2.8, "r²SCAN's_slowest_and_fastest_cells": [-4.8, -0.1]}}, "by_cell": {"cell 1": {"search": "4 paths that a learned potential proposed, 468 pulls and 16 bands met 180 sites and 47 converged saddles, in 15,616 force calls, of which the last 3,975 gained little or nothing.", "barrier_eV": {"r²SCAN": 2.38, "r²SCAN+rVV10": 2.34, "PBEsol": 2.12, "HSE06": 2.49, "DD-PBE0": 2.51}, "r²SCAN": {"lowest_site": {"film's_bonds_changed": {"broken": {"Al–O": 1, "Zr–O": 4}, "made": {"Al–O": 2}}, "neighbours_Å": "O 1.56, O 1.58, O 1.59, O 1.88", "guest's_Bader_charge_e": 1.75, "cell's_moment_μB": 0, "film's_strain_energy_eV": 3.26, "atoms_within_3.6_Å_of_the_guest_xyz": "O -1.44 0.00 0.60; O 1.21 -0.70 0.72; O 0.04 1.34 -0.86; O -0.08 -1.02 -1.57; Al 0.75 -2.42 -0.61; Zr -2.07 1.44 -0.79; O 1.98 1.80 0.74; Al 1.00 -0.97 2.47; O -1.07 -2.69 -0.15; Al -1.93 -1.64 -1.46; Zr 0.83 0.42 -2.77; O -0.12 0.23 3.10; Zr 3.14 0.12 0.07; Zr 0.59 3.20 -0.03; O 2.62 0.89 -1.77; O 2.59 -1.81 -1.03; Zr -1.94 -1.14 2.45; O -0.12 -2.27 2.48; O -2.96 -0.08 -1.75; O -0.33 2.96 1.95"}, "highest_top": {"distance_from_the_lowest_site_Å": 5.2, "film's_bonds_changed_since_then": {"broken": {"Al–O": 1}, "made": {"Zr–O": 3}}, "neighbours_Å": "O 1.60, O 1.66, O 1.75, O 2.10", "guest's_Bader_charge_e": 1.76, "cell's_moment_μB": 0, "film's_strain_energy_eV": 3.85, "atoms_within_3.6_Å_of_the_guest_xyz": "O -0.91 -1.27 -0.33; O 1.63 -0.31 -0.04; O 0.01 1.74 0.16; O -1.22 -0.06 1.71; Al 1.84 1.58 -0.24; Zr -0.42 -2.01 1.70; O -2.47 1.10 -0.70; O 1.91 1.35 1.66; Al -1.35 2.40 -0.83; O -0.74 -0.18 -2.79; Al 0.34 2.13 2.04; Al -1.40 -1.69 -2.14; Zr -3.01 -0.57 0.32; O 1.75 1.53 -2.03; O 1.54 -1.28 -2.56; Al 1.00 0.27 -3.16; O 1.40 -1.94 2.35; Zr 2.90 -0.48 1.89"}, "hops": [{"top_eV": 1.91, "neighbours_at_the_top_Å": "O 1.51, O 1.66, O 1.95, O 1.99", "next_site_eV": 1.26, "neighbours_there_Å": "O 1.61, O 1.63, O 1.67, O 1.69", "guest_moves_Å": 4.7, "film's_largest_move_Å": 1.3, "lesser_sites_passed": 6}, {"top_eV": 2.38, "neighbours_at_the_top_Å": "O 1.60, O 1.66, O 1.75, O 2.10", "next_site_eV": 1.05, "neighbours_there_Å": "O 1.54, O 1.61, O 1.67, O 1.69", "guest_moves_Å": 3.1, "film's_largest_move_Å": 1.6, "lesser_sites_passed": 5}, {"top_eV": 1.95, "neighbours_at_the_top_Å": "O 1.59, O 1.65, O 1.69, O 1.93, O 2.10", "next_site_eV": 0.69, "neighbours_there_Å": "O 1.61, O 1.61, O 1.64, O 1.70", "guest_moves_Å": 3.0, "film's_largest_move_Å": 1.6, "lesser_sites_passed": 2}, {"top_eV": 2.05, "neighbours_at_the_top_Å": "O 1.53, O 1.54, O 1.71, O 2.06", "next_site_eV": 1.28, "neighbours_there_Å": "O 1.61, O 1.62, O 1.63, O 1.74", "guest_moves_Å": 2.8, "film's_largest_move_Å": 0.5, "lesser_sites_passed": 2}, {"top_eV": 1.84, "top_is": "the highest point of a pull or a band, as no saddle converged", "neighbours_at_the_top_Å": "O 1.58, O 1.61, O 1.66, O 1.75, Al 2.21", "next_site_eV": 1.16, "neighbours_there_Å": "O 1.60, O 1.64, O 1.64, O 1.69", "guest_moves_Å": 0.2, "film's_largest_move_Å": 0.6, "lesser_sites_passed": 2}, {"top_eV": 1.92, "neighbours_at_the_top_Å": "O 1.58, O 1.60, O 1.83, O 1.93", "next_site_eV": 1.47, "neighbours_there_Å": "O 1.53, O 1.56, O 1.58", "guest_moves_Å": 1.5, "film's_largest_move_Å": 0.4}], "film's_bonds_changed_at_the_end": {"broken": {"Al–O": 2}, "made": {"Al–O": 2, "Zr–O": 5}}, "lasting_change_in_the_film_eV": -0.14}}, "cell 2": {"search": "12 paths that a learned potential proposed, 280 pulls and 14 bands met 147 sites and 52 converged saddles, in 9,864 force calls, of which the last 3,654 gained little or nothing.", "barrier_eV": {"r²SCAN": 1.76, "r²SCAN+rVV10": 1.75, "PBEsol": 1.59, "HSE06": 1.71, "DD-PBE0": 1.72}, "r²SCAN": {"lowest_site": {"film's_bonds_changed": {"broken": {"Zr–O": 1}, "made": {"Zr–O": 2}}, "neighbours_Å": "O 1.59, O 1.60, O 1.63, O 1.63", "guest's_Bader_charge_e": 1.75, "cell's_moment_μB": 0, "film's_strain_energy_eV": 3.44, "atoms_within_3.6_Å_of_the_guest_xyz": "O -0.91 0.03 -1.30; O -0.62 -1.15 0.91; O 0.69 1.33 0.64; O 1.31 -0.76 -0.60; Al 2.30 0.39 0.46; Zr -1.36 -2.05 -1.12; Al -1.09 -0.42 2.49; Zr 0.75 0.15 -2.74; O -1.83 1.18 2.03; O -1.39 2.46 -1.01; Al 0.34 2.96 -0.45; O 2.03 -0.98 2.09; Zr 0.83 -2.65 1.43; Al -0.15 2.12 2.32; Zr -2.78 1.02 -1.20; O 0.72 2.21 -2.21; O -0.06 -1.79 -2.77; O -3.18 -0.95 -0.49; O 0.22 0.61 3.39; Al 2.71 -1.77 -1.20; O 0.00 -3.44 -0.49; O 3.14 1.46 -0.88"}, "highest_top": {"distance_from_the_lowest_site_Å": 6.1, "film's_bonds_changed_since_then": {"broken": {"Al–O": 1, "Zr–O": 3}, "made": {"Al–O": 1, "Zr–O": 2}}, "neighbours_Å": "O 1.53, O 1.61, O 1.66, Al 2.19, O 2.20", "guest's_Bader_charge_e": 1.76, "cell's_moment_μB": 0, "film's_strain_energy_eV": 4.02, "atoms_within_3.6_Å_of_the_guest_xyz": "O 1.29 -0.78 -0.23; O -1.39 0.64 -0.53; O -0.33 -0.37 1.59; Al -2.00 -0.35 0.82; O -1.04 -1.93 -0.15; Al 2.38 0.35 -1.04; Zr 0.59 -2.30 1.14; O 2.15 1.65 0.38; O 1.43 1.34 -2.23; Al -0.60 -2.32 -1.82; O -0.08 -1.07 -3.03; O -2.34 1.01 1.99; Al 1.13 3.03 0.48; Al -2.54 1.05 -1.85; O 0.08 3.26 -0.89"}, "hops": [{"top_eV": 1.71, "neighbours_at_the_top_Å": "O 1.46, O 1.51, O 1.58, O 2.03, Zr 2.35", "next_site_eV": 0.94, "neighbours_there_Å": "O 1.54, O 1.58, O 1.63, O 1.68", "guest_moves_Å": 4.7, "film's_largest_move_Å": 0.7, "lesser_sites_passed": 5}, {"top_eV": 1.67, "neighbours_at_the_top_Å": "O 1.50, O 1.50, O 1.55, Al 2.42", "next_site_eV": 0.67, "neighbours_there_Å": "O 1.58, O 1.59, O 1.64, O 1.66", "guest_moves_Å": 1.6, "film's_largest_move_Å": 1.7, "lesser_sites_passed": 4}, {"top_eV": 1.55, "neighbours_at_the_top_Å": "O 1.54, O 1.55, O 1.63", "next_site_eV": 0.98, "neighbours_there_Å": "O 1.53, O 1.56, O 1.56, Zr 3.10", "guest_moves_Å": 2.7, "film's_largest_move_Å": 0.8, "lesser_sites_passed": 3}, {"top_eV": 1.76, "neighbours_at_the_top_Å": "O 1.53, O 1.61, O 1.66, Al 2.19, O 2.20", "next_site_eV": 0.57, "neighbours_there_Å": "O 1.63, O 1.66, O 1.68, O 1.74", "guest_moves_Å": 2.6, "film's_largest_move_Å": 1.1, "lesser_sites_passed": 1}, {"top_eV": 1.39, "neighbours_at_the_top_Å": "O 1.54, O 1.60, O 1.73, O 2.15", "next_site_eV": 0.71, "neighbours_there_Å": "O 1.55, O 1.58, O 1.61", "guest_moves_Å": 0.8, "film's_largest_move_Å": 0.7, "lesser_sites_passed": 2}, {"top_eV": 1.36, "neighbours_at_the_top_Å": "O 1.51, O 1.59, O 1.61", "next_site_eV": 0.72, "neighbours_there_Å": "O 1.54, O 1.60, O 1.61", "guest_moves_Å": 4.4, "film's_largest_move_Å": 1.2, "lesser_sites_passed": 6}], "film's_bonds_changed_at_the_end": {"broken": {"Zr–O": 2}, "made": {"Zr–O": 1}}, "lasting_change_in_the_film_eV": -0.62}}}, "run_times": ["further relaxations at one charge, in r²SCAN at the searches' cutoff, in our DFT code, 2 runs (111 atoms): 69 to 77 s each on one H100.", "a stretch of the search for hops, in r²SCAN at the searches' cutoff, in our DFT code, 4 runs (111 atoms): 327 to 1,190 s each on one H100.", "searches for saddles and their ends with a learned potential, and not DFT, 4 runs (111 atoms): 330 to 553 s each on one shared H100.", "saddles from proposed paths, in r²SCAN at the searches' cutoff, in our DFT code, 2 runs (111 atoms): 82 to 185 s each on one H100.", "bands that could complete a lower chain, in r²SCAN at the searches' cutoff, in our DFT code (111 atoms): 28 s on one H100.", "single points in r²SCAN, with the search for lower states, in our DFT code, 8 runs (110 to 111 atoms): 148 to 699 s each on 8 vCPUs (AMD EPYC 9755).", "single points in r²SCAN, then r²SCAN+rVV10, then PBEsol, with the search for lower states, in our DFT code, 5 runs (111 atoms): 139 to 176 s each on 8 vCPUs (AMD EPYC 9755).", "single points in HSE06, then DD-PBE0, with the search for lower states, in our DFT code, 5 runs (111 atoms): 15 to 20 s each on one H100.", "relaxations of the film with the guest taken out, in r²SCAN at the searches' cutoff, in our DFT code, 2 runs (110 atoms): 206 to 340 s each on 4 vCPUs (AMD EPYC 9755)."]}